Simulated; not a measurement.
{"formula": "RbNiInBr6", "space_group": "P312", "property": "effective masses", "method": {"name": "r²SCAN+U+rVV10 without spin–orbit coupling or phonons, as the bare bands' conductivity masses, averaged over each edge's carriers at 300 K", "program": "The DFT code and BoltzTraP2 26.3.1"}, "notes": ["A carrier's mass is the harmonic mean over directions.", "The distance to the next band is the least at one k-point, among the states within 0.1 eV of the edge.", "A density-of-states mass is that of one band with both spins which would hold as many carriers.", "Spin–orbit coupling on its heavy atoms can change the masses markedly.", "The moments are held in their order, which a real crystal may have lost at 300 K. Another order, even of nearly the same energy, can halve or double a heavy mass.", "Values are capped at 50 mₑ. A heavier mass is only rough, and the interpolation's noise can make it far too light.", "These masses can depend strongly on the U, and with the same U two codes differed by a quarter in one of our tests. Real carriers in such a crystal may hop as small polarons, which are left out.", "Coordinates of k are in the reciprocal axes of the conventional cell.", "The remaining notes are on the crystal's structure and ground state.", "In our tests on five chlorides and bromides, the gap in r²SCAN with a U was up to 1.5 eV too narrow.", "r²SCAN+U+rVV10 can choose the wrong magnetic order, or give one to a crystal that really has none."], "caution": "Some of these results are doubtful; see the notes after them.", "values": {"electron_mass_mₑ": 19, "electron_masses_by_direction_mₑ": {"in the ab plane": 21, "along c": 16}, "electron_density_of_states_mass_mₑ": 12, "effective_density_of_conduction_states_at_300_K_per_cm3": 1e+21, "conduction_bottom_at": "near k = (0.67, −0.33, 0.25)", "distance_to_the_next_conduction_band_of_its_spin_eV": 0.0, "distance_to_the_conduction_bottom_of_the_other_spin_eV": 0.31, "hole_mass_mₑ": 3.7, "hole_masses_by_direction_mₑ": {"in the ab plane": 2.5, "along c": "over 50"}, "hole_density_of_states_mass_mₑ": 7.8, "effective_density_of_valence_states_at_300_K_per_cm3": 5.5e+20, "valence_top_at": "near k = (0, 0, 0.27)", "distance_to_the_next_valence_band_of_its_spin_eV": 0.0, "distance_to_the_valence_top_of_the_other_spin_eV": 0.18}, "structure": {"cell": {"a": 6.743, "c": 7.622}, "sites": [["Rb", "1a", 0, 0, 0], ["Ni", "1d", "1/3", "2/3", 0.5], ["In", "1f", "2/3", "1/3", 0.5], ["Br", "6l", 0.0132, 0.3707, 0.697]], "relaxed_in": "r²SCAN+U+rVV10 (U = 2.4 eV on Ni)", "starting_structure": "a calculated one from the Alexandria database"}, "ground_state": {"method": "r²SCAN+U+rVV10", "program": "dft", "energy_above_hull_meV_per_atom": 39, "magnetic_order": "ferromagnetic", "kind_of_order_is_decided_in_this_method": false}, "notes_on_the_results": {"notes": ["Holes, whose edge lies at a point near k = (0, 0, 0.27): 2.51 mₑ in the ab plane and 140 along c, with a harmonic mean of 3.73. Their density-of-states mass, that of one band with both spins which would hold as many carriers as all their valleys do, is 7.84 mₑ. At the edge's own wavevector, the next band of its spin lies 0.03 eV lower. Among the states within 0.1 eV of the edge, that vertical distance falls to zero. The other spin's edge lies about 0.18 eV lower.", "The remaining notes are on the crystal's structure and ground state.", "The magnetic order is undecided, since the lowest states are too close to rank with confidence."], "on_the_method": {"known_error": "We have no test on magnets or on bands as narrow as its electrons' and holes', whose masses depend strongly on the functional and the U, and whose real carriers often hop as small polarons."}}, "run_times": {"this_property": ["r²SCAN+U+rVV10 single point with band energies, 6 runs (9 atoms, 180 k-points, spin-polarised): from 8 s (bands at 1 k-point) to 68 s (bands at 257 k-points) on 16 vCPUs, summing to 4.1 min.", "BoltzTraP2, band interpolation and Boltzmann transport (9 atoms, 12 bands, 441 irreducible k-points): 7 s on 4 vCPUs (AMD EPYC).", "Together these used 66 vCPU-minutes."]}}